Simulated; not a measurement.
{"formula": "ScTaPt2Sn2", "space_group": "Pmn2_1", "property": "band gap under pressure", "method": {"name": "r²SCAN, from cells of slightly less and more volume with the shape and atoms relaxed, at 0 K", "program": "dft", "known_error": "In our tests of r²SCAN on nine mostly stiff crystals without moments, the gap's dE/d ln V was on average 1.0 eV from the measured one and its dE/dP 7 meV per GPa, though a soft crystal's error per GPa can be many times that."}, "notes": ["The slopes leave out spin–orbit coupling, which can change them.", "The remaining notes are on the crystal's structure and ground state.", "In an intermetallic compound, boride, carbide or silicide of a transition metal, the gap in r²SCAN can be too wide as well as too narrow."], "caution": "Some of these results are doubtful; see the notes after them.", "structure": {"cell": {"a": 4.445, "b": 8.907, "c": 6.295}, "sites": [["Sc", "2a", 0, 0.1225, 0], ["Ta", "2a", 0, 0.6249, 0.0096], ["Pt", "2a", 0, 0.386, 0.2687], ["Pt", "2a", 0, 0.8635, 0.243], ["Sn", "2a", 0, 0.1218, 0.4953], ["Sn", "2a", 0, 0.6303, 0.5165]], "relaxed_in": "r²SCAN", "starting_structure": "a calculated one from the Open Quantum Materials Database"}, "values": {"gap_slope_with_pressure_meV_per_GPa": 1.6, "gap_slope_with_log_volume_eV": -0.23, "least_direct_gap_slope_with_log_volume_eV": -0.69, "hydrostatic_bulk_modulus_GPa": 147}, "ground_state": {"method": "r²SCAN", "program": "dft", "energy_above_hull_meV_per_atom": 14, "band_gap_eV": 0.79, "band_gap_with_spin_orbit_eV": 0.71, "magnetic_order": "none"}, "notes_on_the_results": {"notes": ["With 2% less and more volume (steps of 0.02 in ln V), and the shape and atoms relaxed, the pressure changes by +3.09 and −2.80 GPa, which is a bulk modulus of 147 GPa. Each 1% of volume changes a by 0.32%, b by 0.34% and c by 0.34%.", "The r²SCAN gap changes by +5 meV when squeezed and by −4 meV when stretched, so dE/d ln V is −0.23 eV and dE/dP is 1.6 meV per GPa.", "The least direct gap changes by +14 meV when squeezed and by −14 meV when stretched, so its dE/d ln V is −0.69 eV and its dE/dP is 4.7 meV per GPa.", "A slope of under 1 eV in the volume is within the method's error, so even its sign is unsure.", "The remaining notes are on the crystal's structure and ground state.", "The crystal lies 14 meV per atom above another structure of this formula, one from our own calculations in space group I-42d."]}, "run_times": {"this_property": ["r²SCAN relaxation in a fixed cell, 6 runs (12 atoms, 144 k-points): from 14 s (1 step) to 22 s (4 steps) on 16 vCPUs (AMD EPYC), summing to 1.9 min.", "r²SCAN single point with band energies, 3 runs (12 atoms, 96 k-points, bands at 37 k-points): 23 to 25 s each on 4 vCPUs (AMD EPYC), summing to 73 s.", "Together these used 36 vCPU-minutes."]}}